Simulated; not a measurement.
{"formula": "KBF4", "space_group": "Pnma", "property": "dielectric response", "method": {"name": "r²SCAN perturbation theory, at 0 K", "program": "our DFT code", "known_error": "In our tests against measurements, in r²SCAN, electronic permittivities of main-group and closed-shell compounds were typically 4% too high (65 crystals), and static ones under 20 were 4% off (85, mostly measured at room temperature)."}, "notes": ["The indices and the reflectance, at normal incidence, hold well below the gap and above the vibrations, and the polarisability is by Clausius and Mossotti's relation. A single permittivity is a mean over directions, and the single index and the reflectance follow from the mean electronic permittivity. The principal indices are listed lowest first, and the birefringence is their spread.", "Tensors have x along a and y in the plane of a and b, and a Born tensor is that of the atom at its site's listed position, with a row for each direction of the field. An element's sites are numbered in the structure's order.", "The listed frequencies are harmonic, at Γ and transverse, with each degenerate set given once. Stability away from Γ wasn't calculated.", "The remaining notes are on the crystal's structure and ground state.", "The gap of a halide in r²SCAN is typically 25 to 35% too narrow, by our tests."], "caution": "The crystal's structure or ground state is in some doubt; see the notes after the results.", "structure": {"cell": {"a": 8.577, "b": 5.389, "c": 6.964}, "sites": [["K", "4c", 0.1829, 0.25, 0.1594], ["B", "4c", 0.066, 0.25, 0.6886], ["F", "4c", 0.1878, 0.25, 0.5551], ["F", "4c", 0.4217, 0.25, 0.9029], ["F", "8d", 0.0789, 0.0381, 0.806]], "relaxed_in": "r²SCAN", "starting_structure": "a measured one from the Crystallography Open Database"}, "values": {"static_permittivity": 5.31, "electronic_permittivity": 1.82, "ionic_permittivity": 3.49, "refractive_index": 1.35, "principal_refractive_indices": [1.348, 1.348, 1.35], "birefringence": 0.002, "reflectance_below_the_gap": 0.022, "electronic_polarisability_Å3_per_formula_unit": 4.12, "static_permittivity_tensor": [[4.49, 0, 0], [0, 6.87, 0], [0, 0, 4.56]], "electronic_permittivity_tensor": [[1.82, 0, 0], [0, 1.82, 0], [0, 0, 1.82]], "born_charges_e": [{"site": "K", "mean": 1.19, "tensor": [[1.21, 0, -0.04], [0, 1.16, 0], [-0.03, 0, 1.19]]}, {"site": "B", "mean": 2.26, "tensor": [[2.27, 0, 0.05], [0, 2.28, 0], [0.01, 0, 2.24]]}, {"site": "F1", "mean": -0.85, "tensor": [[-0.95, 0, 0.32], [0, -0.65, 0], [0.33, 0, -0.96]]}, {"site": "F2", "mean": -0.85, "tensor": [[-1.18, 0, 0.31], [0, -0.61, 0], [0.31, 0, -0.76]]}, {"site": "F3", "mean": -0.87, "tensor": [[-0.67, 0.03, -0.04], [0.03, -1.09, 0.3], [-0.02, 0.29, -0.86]]}], "infrared_active_frequencies_cm-1": [56, 58, 75, 87, 116, 124, 134, 135, 140, 146, 161, 356, 360, 364, 515, 516, 521, 528, 529, 770, 771, 1018, 1048, 1055, 1089, 1165], "permittivity_that_each_adds": [1.06, 0.33, 0.23, 0.02, 0.08, 0.15, 0.01, 0.42, 0.21, 0.2, 0.42, 0.0, 0.0, 0.0, 0.01, 0.01, 0.0, 0.01, 0.0, 0.0, 0.0, 0.12, 0.11, 0.01, 0.1, 0.0], "other_optical_frequencies_cm-1": [47, 49, 52, 64, 74, 75, 81, 83, 85, 97, 97, 99, 102, 112, 120, 123, 123, 129, 129, 145, 158, 167, 354, 355, 357, 358, 365, 513, 521, 522, 523, 523, 529, 532, 771, 772, 1017, 1038, 1041, 1051, 1078, 1097, 1117], "highest_polar_longitudinal_frequency_cm-1": 1180}, "measured": ["Measured: refractive index 1.3 (avogadrite, at 589 nm).", "Measured: size of the birefringence 0.001."], "ground_state": {"method": "r²SCAN", "program": "our DFT code", "energy_above_hull_meV_per_atom": 0, "magnetic_order": "none"}, "notes_on_the_results": {"notes": ["Of the 3.49 that the ions add to the mean permittivity, 1.06 comes from the vibration at 56 cm⁻¹ (kinetic energy 79% F and 20% K), 0.42 from that at 161 cm⁻¹ (60% K and 37% F) and 0.42 from that at 135 cm⁻¹ (56% F and 42% K). The polar vibrations' mean frequency, weighted by what each adds and taken over inverse squares, is 79 cm⁻¹.", "The lowest optical vibration's kinetic energy is 81% F and 14% K, and the highest one's 80% B and 20% F.", "The structure's symmetry forbids piezoelectricity.", "The remaining notes are on the crystal's structure and ground state.", "Only estimates put some other structures of this formula higher, so one may still be lower. They rest partly on a stored DFT result in ABINIT's r²SCAN, shifted by a fit to the scale of our DFT code's r²SCAN, and partly on a structure that a learned potential relaxed, and DFT didn't."]}, "run_times": {"this_property": ["Our DFT code, r²SCAN DFPT Γ-point phonons, permittivity and Born charges with their ground state (24 atoms, 36 k-points, further k-points of its own for the field's response): 48 s on 16 vCPUs (AMD EPYC)."]}}